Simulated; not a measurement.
{"formula": "HgBeTe2", "space_group": "I-42d", "property": "piezoelectric response", "method": {"name": "r²SCAN+rVV10, from the Berry phases and stresses of strained cells, the Born charges and the vibrations at Γ, at 0 K, with the response to a field in r²SCAN", "program": "dft", "known_error": "In our tests of r²SCAN on three crystals like wurtzite, d₃₃ was 2 to 20% from the measured one, and a soft crystal's coefficients, or those whose electrons' and atoms' parts largely cancel, can be much further off."}, "notes": ["The coefficients are the independent ones of one domain, in Voigt's notation, with x along a and y in the plane of a and b. e is for a held strain, and d for a free crystal.", "The values leave out spin–orbit coupling.", "The remaining notes are on the crystal's structure and ground state.", "The gap in r²SCAN+rVV10 is typically 20 to 30% too narrow, by our tests.", "With spin–orbit coupling a gap in r²SCAN+rVV10 is usually too narrow, so it needn't be nearer the real one than the gap without."], "caution": "Some of these results are doubtful; see the notes after them.", "values": {"largest_longitudinal_e_C_per_m2": 0.07, "largest_longitudinal_d_pC_per_N": 1.2, "largest_shear_d_pC_per_N": 4.5, "size_of_hydrostatic_d_pC_per_N": 0.0, "largest_longitudinal_g_mV_m_per_N": 9.3, "largest_thickness_coupling_k2_percent": 0.0, "largest_shear_thickness_coupling_k2_percent": 0.5, "largest_clamped_film_e31f_C_per_m2": 0.15, "largest_harvesting_figure_GPa": 0.2, "e_C_per_m2": {"e14": 0.14, "e36": -0.09}, "d_pC_per_N": {"d14": 4.5, "d36": -2.7}, "elastic_constants_GPa": {"C11": 76.0, "C12": 41.8, "C13": 40.7, "C33": 68.4, "C44": 32.1, "C66": 34.6}}, "structure": {"cell": {"a": 6.127, "c": 11.804}, "sites": [["Hg", "4a", 0, 0, 0], ["Be", "4b", 0, 0, 0.5], ["Te", "8d", 0.3021, 0.25, 0.125]], "relaxed_in": "r²SCAN+rVV10", "starting_structure": "a calculated one from the Alexandria database"}, "ground_state": {"method": "r²SCAN+rVV10", "program": "dft", "energy_above_hull_meV_per_atom": 13, "magnetic_order": "none"}, "notes_on_the_results": {"notes": ["The longitudinal e is largest in size along (x, y, z) = (0.58, 0.58, 0.58), at +0.07 C/m². Of that, −0.80 comes from the electrons with the atoms held, and +0.87 from the atoms' shifts.", "A plate's most nearly longitudinal thickness vibration has a coupling k² of under 0.1%, however the plate is cut. A shear thickness vibration's k² is up to 0.5%, with the normal along the lattice's [110]. Its motion is along (x, y, z) = (0.00, 0.00, 1.00), with an e of 0.14 C/m² in size and a stiffness at zero field of 32.1 GPa. The static permittivity along that normal is 14.5.", "In a film that its substrate holds in the plane, the transverse coefficient e₃₁,f, which is the charge on its faces for a stretch in the plane, is up to 0.15 C/m² in size, with the film's normal along (x, y, z) = (0.45, 0.45, 0.77). With that normal, e₃₁,f is −0.15 C/m² for a stretch along (x, y, z) = (−0.54, −0.54, 0.64), against +0.03 for one across that. Of the −0.15, +0.29 comes from the electrons with the atoms held, and −0.44 from the atoms' shifts, to which the vibration at 80 cm⁻¹ (61% Te and 35% Hg, by kinetic energy) gives −0.27. The harvesting figure e₃₁,f²/ε is up to 0.2 GPa, with the normal along (x, y, z) = (0.46, 0.46, 0.76), where the film's relative permittivity is 14.8.", "In size, the largest longitudinal d is 1.2 pC/N, along (x, y, z) = (0.58, 0.58, 0.58). The largest voltage coefficient g of a plate with electrodes on its faces, which is d over the free crystal's permittivity, both along its normal, is 9.3 mV m/N, along (x, y, z) = (0.58, 0.58, 0.57). The largest shear coefficient of any cut is 4.5 pC/N in size, with the field along a, and the shear in the plane normal to the field. The crystal isn't polar, so an equal pressure on all sides gives no polarisation.", "The electrons' and the atoms' parts largely cancel, so e and the figures that follow from it are rough."]}, "run_times": {"this_property": ["r²SCAN+rVV10 finite-difference Γ-point phonons with their ground state (8 atoms, 5×5×5 k-mesh): 49 s on 16 vCPUs (AMD EPYC).", "r²SCAN DFPT permittivity and Born charges with their ground state (8 atoms, 5×5×5 k-mesh, 7×7×7 k-mesh for the density and further k-points of its own for the field's response): 41 s on 16 vCPUs (AMD EPYC).", "r²SCAN+rVV10 single point with Berry-phase polarisation, 5 runs (8 atoms, 6×6×6 k-mesh): 46 to 82 s each on 4 vCPUs (AMD EPYC), summing to 5.5 min.", "Together these used 46 vCPU-minutes."]}}